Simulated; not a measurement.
{"formula": "K4NiP2S8", "space_group": "P-1", "property": "refractive index and optical absorption", "method": {"name": "r²SCAN+rVV10 by independent particles, moved to HSE06's gap, without excitons, local fields, phonons or spin–orbit coupling", "program": "dft"}, "notes": ["The onsets share the error of HSE06's gap. In our tests on eight compounds of Cr, Fe, Co or Ni without moments, HSE06's gap was always wider than the measured one, by 0.5 to 2.3 eV, about as much as it lay above plain r²SCAN's.", "Coordinates of k are in the reciprocal axes of the conventional cell.", "The remaining notes are on the crystal's structure and ground state.", "The gap in r²SCAN+rVV10 is typically 20 to 30% too narrow, by our tests."], "caution": "Some of these results are doubtful; see the notes after them.", "structure": {"cell": {"a": 6.357, "b": 6.815, "c": 8.865, "alpha": 87.06, "beta": 79.28, "gamma": 83.51}, "sites": [["K", "2i", 0.2697, 0.7691, 0.5037], ["K", "2i", 0.2878, 0.3242, 0.1343], ["Ni", "1a", 0, 0, 0], ["P", "2i", 0.1666, 0.2613, 0.7355], ["S", "2i", 0.1434, 0.8078, 0.1704], ["S", "2i", 0.2287, 0.5203, 0.8071], ["S", "2i", 0.2298, 0.2471, 0.5042], ["S", "2i", 0.3135, 0.024, 0.8482]], "relaxed_in": "r²SCAN+rVV10", "starting_structure": "a calculated one from the Open Quantum Materials Database"}, "values": {"refractive_index_at_long_wavelengths": 1.99, "electronic_permittivity": 3.96, "refractive_index_at_589_nm": 2.05, "refractive_index_at_589_nm_by_polarisation": {"at 46° from a": 1.98, "at 49° from c": 2.0, "at 41° from c": 2.17}, "birefringence_at_long_wavelengths": 0.169, "birefringence_at_589_nm": 0.195, "abbe_number": 21, "onset_of_direct_absorption_at_1_per_μm_eV": 3.13, "onset_above_band_gap_eV": 0.11, "onset_of_direct_absorption_at_10_per_μm_eV": 4.52, "direct_absorption_at_589_nm_per_μm": 0, "efficiency_of_an_ideal_solar_cell_0.5_μm_thick_by_direct_absorption_percent": 2.0}, "ground_state": {"method": "r²SCAN+rVV10", "program": "dft", "energy_above_hull_meV_per_atom": 5, "magnetic_order": "none"}, "notes_on_the_results": {"notes": ["The shift to HSE06's gap, of 1.54 eV, is probably set by d or f levels. It would then be false for the other transitions, and this spectrum far from the real one.", "Every transition is moved up by 1.54 eV, which makes the least direct gap 3.06 eV, as in HSE06. The band gap in HSE06 is 3.02 eV, and without phonons nothing is absorbed between the two.", "The transition across r²SCAN+rVV10's least direct gap, at the zone-boundary point k = (0.5, 0, 0), is forbidden or nearly so: its Kane energy 2|p|²/m is under 0.01 eV. The first transition at that point whose mean Kane energy is 1 eV or more lies 1.92 eV higher.", "Some polarisation reaches 1 per μm at 3.10 eV, but from 3.53 to 3.96 eV none does, and only at 4.06 eV do they all. The first polarisation lies nearly perpendicular to the bc plane and the last at 46° from b, 44° apart. In between, the strongest absorption falls back to 0.00 per μm, at 3.77 eV.", "Up to 10 eV, the mean ε₂, smoothed by 0.1 eV, has peaks of 0.34 at 3.3 eV, 3.1 at 5.1 eV, 4.6 at 6.4 eV and 5.5 at 8.5 eV.", "Sunlight (AM1.5G) offers 1.7 mA/cm² above the band gap of 3.02 eV, of which a film 500 nm thick on a mirror, with no reflection at its front, absorbs 0.8. With only the radiative loss of a perfect absorber with that gap, a film's efficiency would be 2.0%. That is as uncertain as the absorption near the edge.", "The shift exceeds the gap that it corrects, so the strength of the absorption near the edge is uncertain.", "A weaker band lies below the main absorption, and the onset at 1 per μm may be either's."], "on_the_method": {"known_error": "In our test on pyrite, in which so large a shift was set by d levels, this method put the edge of absorption over 1 eV too high."}}, "run_times": {"this_property": ["HSE06 single point with band energies (15 atoms, 30 k-points, bands at 8 k-points): 19 s on 16 vCPUs (AMD EPYC).", "r²SCAN+rVV10 single point with independent-particle optics (15 atoms, 48 k-points, 24-point k-mesh for the optics, 130 bands, k·p interpolation between the k-points): 26 s on 16 vCPUs (AMD EPYC).", "r²SCAN+rVV10 single point with independent-particle optics (15 atoms, 48 k-points, 1 k-point for the optics, 32 empty bands): 18 s on 16 vCPUs (AMD EPYC).", "Together these used 17 vCPU-minutes."]}}